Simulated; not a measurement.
{"formula": "AgIn3Sb2Te2", "space_group": "P-4m2", "property": "second-order optical susceptibility", "method": {"name": "r²SCAN perturbation theory to third order, for the electrons at low frequency with the ions held, on the structure from r²SCAN+rVV10", "program": "The DFT code, with our own scripts for the figures over directions", "known_error": "The error of these figures isn't known, since our tests against measurement counted no such run."}, "notes": ["The response has local fields but no excitons, and keeps r²SCAN's own gap, which is about 0.1 eV on its k-mesh, though a mesh can miss the band edges.", "The remaining notes are on the crystal's structure and ground state.", "r²SCAN+rVV10 puts Cu's and Ag's filled d levels too high, so such a compound's gap is typically 0.6 to 1.1 eV too narrow, and can close."], "caution": "Some of these results are doubtful; see the notes after them.", "structure": {"cell": {"a": 4.579, "c": 13.006}, "sites": [["Ag", "1a", 0, 0, 0], ["In", "1d", 0, 0, 0.5], ["In", "2f", 0.5, 0.5, 0.2484], ["Sb", "2g", 0, 0.5, 0.3739], ["Te", "2g", 0, 0.5, 0.88]], "relaxed_in": "r²SCAN+rVV10", "starting_structure": "a calculated one, made by putting other elements into a structure from the Materials Project or the Crystallography Open Database and relaxing it with the learned potential PET-OMat"}, "values": {"powder_d_pm_per_V": null, "largest_d_with_pump_and_harmonic_polarised_alike_pm_per_V": null}, "ground_state": {"method": "r²SCAN+rVV10", "program": "dft", "energy_above_hull_meV_per_atom": 12, "magnetic_order": "none"}, "notes_on_the_results": {"notes": ["This run failed a check, so its figures are only in these notes, as calculated, and aren't given as values. In r²SCAN+rVV10 the gap is only 0.10 eV, which is too small for us to rely on a response of third order. In r²SCAN+rVV10 the least direct gap is only 0.10 eV, which is too small for us to rely on a response of third order.", "d = χ⁽²⁾/2 in pm/V, with x, y and z along a, b and c: d₃₁ = +834, and symmetry gives the rest.", "Kurtz and Perry's root mean square over orientations, as for a powder, is 704 pm/V. With the pump and its harmonic polarised alike, d reaches 963 pm/V, at θ = 55° from z and φ = 0° from x.", "The electrons' refractive index at low frequency is 3.776 for light polarised across c and 3.611 along it. Miller's ratio, the powder's d over the cube of the mean susceptibility of 12.9, is 0.332 pm/V. The run bounds its own numerical error at 0.72 pm/V in an entry of d.", "Spin–orbit coupling, which this response leaves out, closes the crystal's calculated gap, and if it closes the real one these values don't hold."]}, "run_times": {"this_property": ["r²SCAN DFPT Raman tensors and χ⁽²⁾ with their ground state (8 atoms, 50 k-points, 1,280-point k-mesh for the density and further k-points of its own for the field's response): 24 min on 16 vCPUs (AMD EPYC)."]}}